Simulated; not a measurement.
{"formula": "Cd2Re2O7", "space_group": "Fd-3m", "property": "the elastic constants, and the bulk, shear and Young's moduli, in HSE06", "method": {"name": "small strains in HSE06, starting from the crystal as relaxed in HSE06", "program": "dft", "run_in": "HSE06", "in_general": "The crystal is relaxed in HSE06, with D3 dispersion if its ground state is in HSE06+D3 or has layers, chains or molecules, and strained slightly along each independent direction, in its magnetic order. Each cell's atoms are relaxed on a coarse k-mesh, and r²SCAN's change of stress on a fine one corrects for that, except in magnetic, correlated or nearly gapless insulators. The moduli are Hill's means at 0 K. The DFT code relaxes the crystal and each strained cell's atoms, and gives the stresses. Our own scripts combine them and fit the constants.", "caveats": ["Those differ slightly, which adds to the error of any difference between the runs, and can by itself fail a check."]}, "caution": "Some of these results are doubtful; see the notes after them.", "structure": {"origin_choice": 2, "cell": {"a": 10.212}, "sites": [["Cd", "16c", 0, 0, 0], ["Re", "16d", 0.5, 0.5, 0.5], ["O", "8a", 0.125, 0.125, 0.125], ["O", "48f", 0.4313, 0.125, 0.125]], "relaxed_in": "HSE06", "starting_structure": "a measured one from the Crystallography Open Database"}, "values": {"bulk_modulus_in_HSE06_in_GPa": null, "shear_modulus_in_HSE06_in_GPa": null, "Young's_modulus_in_HSE06_in_GPa": null}, "notes_on_the_results": {"notes": ["There are no reliable elastic constants in HSE06. A strained cell lies 3.6 meV per atom lower than it would if its stress were linear in the strain, so the stresses give no reliable elastic constants. That can happen where a strain lets an open shell's orbitals or spins settle into another state, or where the crystal is near an instability.", "A linear fit to the stresses all the same gives, in GPa, C₁₁ = 303, C₁₂ = 135, C₄₄ = 88.6 (atoms relaxed under strains of about 2%). Hill's mean of those gives a bulk modulus of 191 GPa and a shear modulus of 86.8 GPa. These numbers may be far off, and don't count as results."]}, "run_times": {"this_calculation": ["r²SCAN relaxation in a fixed cell for the elastic constants, 3 runs (22 atoms, 8×8×8 k-mesh, spin-polarised): from 52 s (3 steps) to 5.9 min (6 steps) on 16 vCPUs, summing to 11 min.", "HSE06 relaxation in a fixed cell for the elastic constants, 3 runs (22 atoms, 16 k-points, spin-polarised): from 70 s (1 step) to 7.1 min (7 steps) on 16 vCPUs, summing to 15 min.", "r²SCAN single point for the elastic constants, 5 runs (22 atoms, spin-polarised): from 7 s (16 k-points) to 11 s (3×3×3 k-mesh) on 4 vCPUs (AMD EPYC), summing to 47 s.", "r²SCAN single point for the elastic constants, 3 runs (22 atoms, 8×8×8 k-mesh, spin-polarised): 26 s to 1.7 min each on 16 vCPUs, summing to 3.8 min.", "HSE06 single point for the elastic constants, 2 runs (22 atoms, 3×3×3 k-mesh, spin-polarised): 1.9 to 2.8 min each on 16 vCPUs.", "Together these used 9.1 vCPU-hours."]}}